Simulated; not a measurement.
{"material": "amorphous Ge₁₇As₈Se₇₅", "nominal_atomic_percent": {"As": 8.0, "Ge": 17.0, "Se": 75.0}, "how_its_cells_were_made": "A learned potential (a NEP) cooled 6 melts of about 100 atoms (starting temperature 1200 K) at 0.7 K/ps, under 0.3 GPa, and another, PET-MAD, annealed them. VASP, in r²SCAN+rVV10 without spin, then relaxed each glass's atoms and volume at 0 K. The melts were cooled under a load, which was chosen to bring six trial glasses near their measured densities. So fast a quench leaves more disorder than a real glass has, and the composition may really crystallise or unmix.", "cell": "Number 3 of 6. One cell's values scatter about the glass's.", "atoms_in_the_cell": {"As": 8, "Ge": 17, "Se": 75}, "structure": {"method": "A learned potential's quench, last relaxed in r²SCAN+rVV10 by our DFT code.", "cubic_cell_side_angstrom": 14.609, "positions_angstrom": {"As": [[0.52, 10.49, 10.26], [6.88, 9.55, 1.19], [8.67, 4.65, 3.43], [13.19, 9.39, 7.05], [2.17, 8.9, 2.2], [5.91, 1.69, 6.73], [0.56, 6.15, 0.43], [6.03, 8.18, 4.15]], "Ge": [[1.44, 9.2, 13.78], [4.45, 14.17, 14.34], [9.69, 1.1, 14.58], [7.69, 14.0, 7.97], [9.66, 6.73, 9.51], [10.05, 4.71, 13.88], [10.77, 3.03, 5.23], [11.11, 0.07, 7.21], [5.02, 4.91, 3.92], [3.69, 2.68, 1.53], [0.28, 5.26, 9.25], [5.98, 6.2, 9.25], [3.45, 4.15, 10.58], [1.31, 1.02, 14.19], [6.16, 11.82, 12.47], [9.11, 12.14, 0.25], [13.16, 0.33, 0.53]], "Se": [[0.52, 0.65, 1.8], [11.47, 1.65, 1.45], [5.97, 0.71, 12.9], [6.48, 11.96, 7.88], [13.14, 6.85, 9.63], [8.4, 3.09, 14.58], [3.64, 3.28, 4.93], [8.43, 11.28, 12.75], [14.21, 7.73, 13.45], [9.85, 13.4, 8.74], [3.52, 8.15, 7.83], [13.36, 4.57, 0.66], [11.68, 10.13, 10.44], [13.42, 14.34, 7.58], [8.03, 5.04, 9.19], [5.91, 7.91, 7.62], [3.04, 14.58, 5.25], [3.2, 10.42, 8.05], [11.22, 12.32, 13.77], [13.82, 4.7, 4.18], [2.36, 10.17, 11.83], [8.99, 10.49, 1.92], [2.76, 10.79, 5.68], [1.32, 5.73, 7.16], [7.3, 7.41, 2.25], [9.52, 8.73, 8.09], [6.8, 1.38, 8.95], [12.86, 12.61, 0.79], [11.12, 14.03, 4.88], [1.59, 12.8, 5.67], [5.31, 6.86, 11.44], [1.1, 12.89, 9.91], [8.43, 6.25, 13.02], [10.35, 5.34, 5.05], [3.9, 6.99, 3.96], [13.88, 1.1, 13.01], [2.1, 3.34, 3.17], [10.37, 0.47, 12.37], [1.73, 5.71, 11.06], [2.65, 1.91, 10.65], [13.45, 10.82, 11.92], [13.26, 10.84, 5.1], [10.31, 2.3, 7.44], [7.41, 10.66, 9.61], [5.49, 10.16, 10.89], [9.75, 7.66, 11.72], [0.27, 7.36, 2.49], [5.48, 4.23, 1.68], [1.14, 10.72, 0.96], [13.07, 2.54, 4.76], [5.39, 10.22, 2.96], [11.54, 3.91, 12.24], [5.12, 11.88, 14.59], [3.22, 7.98, 0.22], [4.42, 0.43, 1.93], [13.98, 3.07, 9.21], [2.62, 3.01, 14.06], [11.31, 5.7, 1.04], [8.28, 14.16, 1.13], [7.01, 5.15, 5.15], [2.4, 13.79, 13.25], [11.06, 11.69, 4.93], [13.85, 6.06, 6.08], [12.4, 11.16, 8.47], [11.47, 5.42, 8.73], [5.63, 13.75, 11.2], [9.94, 2.51, 11.25], [9.08, 2.3, 3.73], [1.48, 2.17, 8.61], [13.74, 14.08, 9.95], [7.31, 14.57, 5.72], [4.42, 4.57, 8.44], [5.17, 4.62, 12.15], [11.07, 8.34, 6.4], [3.96, 0.41, 7.4]]}}, "density": {"method": "The volume that VASP's r²SCAN+rVV10 gave after the learned potential's quench.", "known_error": "It was about 4% under the measured density in 32 chalcogenide glasses and films.", "g_per_cm3": 4.13}, "thermal_conductivity": {"method": "Calculated by the harmonic theory of Allen and Feldman, in r²SCAN+rVV10 without spin, by our plane-wave PAW DFT code. That relaxed the cell's atoms again at its volume, to 0.003 eV/Å, and found its force constants by perturbation theory, at 300 eV and Γ. They were interpolated to 4×4×4 wavevectors, with the long-ranged forces of the Born charges. A mode's diffusivity sums its couplings to the others by the heat flux, and we gave that sum's delta function a Gaussian's standard deviation of 0.38 meV, which is four spacings of the lower half of the modes. The modes have Bose–Einstein statistics, and the structure is frozen at every temperature. Anharmonicity, the long free paths of sound waves, any electrons' heat and a film's interfaces are left out.", "known_error": "It usually reads low, and it failed its check on changes. For about 35 chalcogenide glasses and films at room temperature, it gave a median of about 0.75 of the measured value, and 0.6 to 1.15 for eight in ten. Most bulk selenides read about 0.7, as did Ge₂Sb₂Te₅, the best-measured film, while one laboratory's films and two Te-rich glasses mostly read high. It followed the changes among bulk Ge–Ga–Se glasses, but among like tellurides it did worse than assuming none. Other temperatures are unchecked, and many such glasses soften or crystallise below 600 K.", "at_300_k_w_per_m_k": 0.129, "along_x_y_and_z_at_300_k_w_per_m_k": [0.168, 0.133, 0.0855], "by_temperature_w_per_m_k": {"100 K": 0.116, "150 K": 0.123, "200 K": 0.126, "250 K": 0.128, "300 K": 0.129, "400 K": 0.13, "500 K": 0.13, "600 K": 0.131}}, "dielectric_response": {"method": "Perturbation theory in r²SCAN+rVV10 by our DFT code, on one shifted k-point, with the ions' part from the harmonic modes at Γ. One soft mode can dominate that part in a cell.", "known_error": "These weren't checked against measurements, and defect levels in a quenched cell's gap can inflate them. In 99 chalcogenide cells the electronic constant was a median 6% above that of a method in VASP, and the static one 9%.", "electronic_dielectric_constant": 6.26, "static_dielectric_constant": 7.98, "mean_born_charges_e": {"As": 1.63, "Ge": 2.36, "Se": -0.71}}, "run_times": ["r²SCAN+rVV10 relaxation, perturbation theory with a field and Allen–Feldman sums in our DFT code (100 atoms): 1,071 s on 16 vCPUs (AMD EPYC)."]}